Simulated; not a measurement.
{"formula": "Ba6SnN2", "space_group": "C2/c", "property": "Mössbauer parameters", "of": {"nucleus": "119Sn"}, "method": {"name": "r²SCAN+rVV10", "program": "dft", "known_error": "In our tests its isomer shifts missed 27 measured ones by 0.12 mm/s on average, and its splittings were typically a quarter off, and too large for tin(II)."}, "notes": ["The parameters are for atoms at rest. Velocities are for the γ ray of 23.87 keV. The splitting has the sign of eQVzz, for the excited level's tabulated quadrupole moment Q of −132 mb (Stone, IAEA, INDC(NDS)-0833, 2021).", "The isomer shift is against CaSnO₃ or SnO₂, from the density at the nucleus by a straight line that is fitted to the measured shifts of 27 sites. How well it ranks similar crystals hasn't been tested.", "Spin–orbit coupling is left out, which can move the gradients at and beside Sn. In our tests it moved some heavy elements' by next to nothing, and Bi's in Bi₂Se₃ by over half."], "caution": "The crystal's structure or ground state is in some doubt; see the notes after the results.", "values": {"sites": {"Sn": {"isomer_shift_mm_per_s": 1.99, "quadrupole_splitting_mm_per_s": -0.41, "Vzz_1e21_V_per_m2": 4.93, "asymmetry": 0.1, "Vzz_axis": "at 48° to its shortest bond (to Ba)"}}}, "structure": {"cell": {"a": 14.738, "b": 13.518, "c": 6.957, "beta": 106.99}, "sites": [["Ba", "8f", 0.1134, 0.1022, 0.0753], ["Ba", "8f", 0.1276, 0.4276, 0.763], ["Ba", "8f", 0.2297, 0.1394, 0.6483], ["Sn", "4e", 0, 0.3238, 0.25], ["N", "8f", 0.2352, 0.0093, 0.3808]], "relaxed_in": "r²SCAN+rVV10", "starting_structure": "a calculated one from the Alexandria database"}, "ground_state": {"method": "r²SCAN+rVV10", "program": "dft", "energy_above_hull_meV_per_atom": 72, "magnetic_order": "none"}, "notes_on_the_results": {"notes": ["By Löwdin's projections, Sn's valence shell holds 1.47 s and 3.20 p electrons, of which the p orbital along the axis of Vzz holds 1.07 electrons, and the two across it 1.07 each on average. These counts move charge from anions to cations, so they compare only between sites with like neighbours, and to about 0.03 electron. In our tests an imbalance of under 0.2 electron followed the gradient poorly. In a few test crystals an s electron was worth about +3.6 mm/s of shift, and a p electron −0.4.", "The remaining notes are on the crystal's structure and ground state.", "No moments are counted, by the atomic spheres and the net moment, but the run that gives the ground state's energy is spin-polarised, which the real crystal may not be. Its spin density's absolute value adds up to 0.16 μB per atom. Other results here may be for a state without spin."]}, "run_times": {"this_property": ["r²SCAN+rVV10 single point with electric field gradients (18 atoms, 144 k-points): 32 s on 16 vCPUs (Intel Xeon).", "r²SCAN+rVV10 single point (18 atoms, 144 k-points, spin-polarised): 2.2 min on 16 vCPUs (Intel Xeon).", "Together these used 43 vCPU-minutes."]}}